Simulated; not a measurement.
{"formula": "CsCo2PuBr8", "space_group": "R-3", "property": "effective masses", "method": {"name": "r²SCAN+U+rVV10 without spin–orbit coupling or phonons, as the bare bands' conductivity masses, averaged over each edge's carriers at 300 K", "program": "The DFT code and BoltzTraP2 26.3.1"}, "notes": ["A carrier's mass is the harmonic mean over directions.", "The distance to the next band is the least at one k-point, among the states within 0.1 eV of the edge.", "The masses are averaged over magnetic domains.", "The moments are held in their order, which a real crystal may have lost at 300 K. Another order, even of nearly the same energy, can halve or double a heavy mass.", "Values are capped at 50 mₑ. A heavier mass is only rough, and the interpolation's noise can make it far too light.", "These masses can depend strongly on the U, and with the same U two codes differed by a quarter in one of our tests. Real carriers in such a crystal may hop as small polarons, which are left out.", "In reality an actinide's 5f bands are much changed by spin–orbit coupling and by correlation, which are left out, so the figures for any edge that is made of them are only a rough guide.", "The remaining notes are on the crystal's structure and ground state.", "A partly filled 5f shell has several states in r²SCAN, and a calculation can end in one that is up to 0.1 eV per atom above the lowest, with another gap and another ranking of the magnetic orders.", "r²SCAN puts the filled 5f levels of plutonium too high and the empty ones too low, so the real gap may be much wider than r²SCAN's, as it was by 1.5 to 2 eV in our tests of three dioxides.", "With spin–orbit coupling a gap in r²SCAN+U+rVV10 is usually too narrow, so it needn't be nearer the real one than the gap without.", "r²SCAN+U+rVV10 can choose the wrong magnetic order, or give one to a crystal that really has none."], "caution": "Some of these results are doubtful; see the notes after them.", "structure": {"cell": {"a": 6.786, "c": 29.356}, "sites": [["Cs", "3a", 0, 0, 0], ["Co", "6c", 0, 0, 0.2522], ["Pu", "3b", 0, 0, 0.5], ["Br", "6c", 0, 0, 0.3319], ["Br", "18f", -0.0134, 0.3367, 0.4426]], "relaxed_in": "r²SCAN+U+rVV10 (U = 2.3 eV on Co)", "starting_structure": "a calculated one from the Alexandria database"}, "values": {"electron_mass_mₑ": "over 50", "electron_masses_by_direction_mₑ": {"in the ab plane": "over 50", "along c": "over 50"}, "electron_density_of_states_mass_mₑ": 20, "effective_density_of_conduction_states_at_300_K_per_cm3": 2.3e+21, "distance_to_the_next_conduction_band_of_its_spin_eV": 0.0, "hole_mass_mₑ": "over 50", "hole_masses_by_direction_mₑ": {"in the ab plane": "over 50", "along c": "over 50"}, "hole_density_of_states_mass_mₑ": 19, "effective_density_of_valence_states_at_300_K_per_cm3": 2.1e+21, "distance_to_the_next_valence_band_of_its_spin_eV": 0.2}, "ground_state": {"method": "r²SCAN+U+rVV10", "program": "dft", "energy_above_hull_meV_per_atom": 62, "magnetic_order": "antiferromagnetic"}, "notes_on_the_results": {"notes": ["Electrons: 88 mₑ in the ab plane and 840 along c, with a harmonic mean of 130. Their density-of-states mass, with all bands and valleys, is 20.1 mₑ. At the edge's own wavevector, the next band of its spin lies 0.02 eV higher. Among the states within 0.1 eV of the edge, that vertical distance falls to zero.", "Holes: 960 mₑ in the ab plane and 6500 along c, with a harmonic mean of 1300. Their density-of-states mass, with all bands and valleys, is 19.0 mₑ. At the edge's own wavevector, the next band of its spin lies 0.22 eV lower. Among the states within 0.1 eV of the edge, that vertical distance falls to about 0.20 eV.", "The gap of these bands, 1.05 eV, is well under HSE06's, 3.06, so their edges may be other states than the real ones, or have other shapes.", "The magnetic cell is twice as large as the crystal's primitive cell. That folds the bands, so the next band can be the same one, brought from another wavevector.", "A check of the slopes at some points suggests that the interpolation makes the electrons about 12% too heavy.", "The remaining notes are on the crystal's structure and ground state.", "The ground state's moments on plutonium are the spins alone, without the orbital moments that spin–orbit coupling brings. The real moments on plutonium, and their order, may be quite different, or they may vanish.", "In its magnetic order, a distortion strains the crystal by up to 0.3%, which is averaged out in the structure that is given."], "on_the_method": {"known_error": "We have no test on magnets or on bands as narrow as its electrons' and holes', whose masses depend strongly on the functional and the U, and whose real carriers often hop as small polarons."}}, "run_times": {"this_property": ["r²SCAN+U+rVV10 single point with band energies, 4 runs (24 atoms, 54 k-points, spin-polarised): from 4.5 min (bands at 40 k-points) to 17 min (bands at 37 k-points) on 16 vCPUs (Intel Xeon), summing to 44 min.", "BoltzTraP2, band interpolation and Boltzmann transport (24 atoms, 10 bands, 37 irreducible k-points): 5 s on 4 vCPUs (Intel Xeon).", "Together these used 12 vCPU-hours."]}}